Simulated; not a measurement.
{"formula": "OsP2", "space_group": "Pnnm", "property": "a U for most anions' p and metals' d shells, and the gap", "method": {"name": "ACBN0, starting from the crystal as relaxed in r²SCAN", "program": "Octopus 16.4; Quantum ESPRESSO 7.5", "run_in": "PBEsol+U by ACBN0", "as_run": ["Octopus calculated a U, less its J, for each shell below, from its own orbitals and occupations by ACBN0, self-consistently in PBEsol, without spin or spin–orbit coupling and with no atom moved."], "by_quantity": ["band gap: PBEsol with ACBN0's U's"], "in_general": "ACBN0 gives most anions' p shells and most metals' filled or filling d shells a U, from their Hartree–Fock energy, self-consistently in PBEsol without spin–orbit coupling. Its orbitals aren't orthogonalised, which can change gaps by 1 eV. A magnet starts from its ground state's order, and its orbitals' states aren't searched. On 67 crystals, four magnetic, our tests missed measured gaps by 0.5 eV on average, and by up to 2.4. Octopus calculates the U's and the bands, and Quantum ESPRESSO checks the gap with the same U's. Our own scripts read the gaps from them."}, "notes": ["Octopus calculated a U, less its J, for each shell below, from its own orbitals and occupations by ACBN0, self-consistently in PBEsol, without spin or spin–orbit coupling and with no atom moved.", "Hubbard U: Os 5d 3.40 and P 3p 2.98 eV. No other shell gets one. A state counts towards a U by its share on that shell, so the U is smaller, often by half, where the shell's band mixes with another.", "The band edges were sought on the k-mesh, and at the ground state's own edges and nearest valleys."], "values": {"band_gap_by_ACBN0_in_eV": 0.93, "mean_U_of_the_most_electronegative_anion's_p_shell_by_ACBN0_in_eV": 3.0}, "structure": {"cell": {"a": 5.101, "b": 5.909, "c": 2.943}, "sites": [["Os", "2a", 0, 0, 0], ["P", "4g", 0.1633, 0.3729, 0]], "relaxed_in": "r²SCAN", "starting_structure": "a measured one from the Crystallography Open Database"}, "notes_on_the_results": {"notes": ["Band gap: those U's give 0.93 eV (Quantum ESPRESSO, which checks it, gives 0.95 eV). It is indirect, and the least direct one is 1.42 eV. In plain PBEsol, on the same structure, the gap is 0.75 eV."]}, "run_times": {"this_calculation": ["Octopus, PBEsol ACBN0 self-consistent DFT+U ground state with a second run without U (6 atoms, 96 k-points, 18×30×36 real-space grid): 5.3 min on 16 vCPUs (AMD EPYC)."]}}